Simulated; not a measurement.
{"formula": "C15H15BrO3", "space_group": "P2_1", "property": "Bader charges", "method": {"name": "r²SCAN+rVV10, with Bader's analysis of the density", "program": "our DFT code", "known_error": "In our tests on over 100 crystals, our DFT code's and VASP's mean charges of an element differed by 0.01 e in the median, and by about 0.3 e at most, in perchlorates, where our DFT code's match a calculation with all the electrons."}, "notes": ["Sites are numbered by element in the order of the structure's list, and are given only where an element's atoms differ by 0.05 e or more.", "A Bader charge is not an oxidation state: in a salt it's usually smaller, and in an alloy it also counts how the atoms share the space.", "Our own script averages the atoms' charges, and gives any maximum of the density on a bond between two like atoms of a non-metal or metalloid to those atoms.", "The remaining notes are on the crystal's structure and ground state.", "In a crystal of molecules, the gap in r²SCAN+rVV10 was typically 35 to 45% narrower than by G₀W₀ in our tests."], "values": {"mean_charges_e": {"C": 0.19, "H": 0.05, "O": -1.18, "Br": -0.08}, "charges_of_unlike_sites_e": {"C1": 1.67, "C2": 0.49, "C3": -0.03, "C4": -0.02, "C5": 0.55, "C6": -0.01, "C7": -0.04, "C8": -0.07, "C9": 0.01, "C10": -0.03, "C11": 0.42, "C12": -0.02, "C13": -0.02, "C14": -0.03, "C15": -0.04, "H1": 0.09, "H2": 0.07, "H3": 0.09, "H4": 0.09, "H5": 0.06, "H6": 0.05, "H7": 0.03, "H8": 0.04, "H9": 0.04, "H10": 0.02, "H11": 0.01, "H12": 0.06, "H13": 0.06, "H14": 0.04, "H15": 0.04, "O1": -1.23, "O2": -1.15, "O3": -1.16}, "mean_basin_volumes_Å3": {"C": 9.6, "H": 6.6, "O": 15.4, "Br": 33.0}}, "structure": {"cell": {"a": 10.248, "b": 4.644, "c": 14.018, "beta": 103.38}, "sites": [["C", "2a", 0.0537, 0, 0.1314], ["C", "2a", 0.0856, 0.6265, 0.9045], ["C", "2a", 0.0857, 0.7647, 0.7102], ["C", "2a", 0.0923, 0.8326, 0.6163], ["C", "2a", 0.1754, 0.5611, 0.7643], ["C", "2a", 0.1854, 0.6998, 0.5706], ["C", "2a", 0.1904, 0.7674, 0.4732], ["C", "2a", 0.2675, 0.4277, 0.7209], ["C", "2a", 0.2756, 0.4887, 0.6237], ["C", "2a", 0.2784, 0.6297, 0.4284], ["C", "2a", 0.2844, 0.0708, 0.1315], ["C", "2a", 0.3346, 0.1976, 0.2326], ["C", "2a", 0.3559, 0.1825, 0.0563], ["C", "2a", 0.3665, 0.3538, 0.5757], ["C", "2a", 0.3669, 0.4214, 0.4804], ["H", "2a", 0.014, 0.8765, 0.7429], ["H", "2a", 0.0244, 0.9922, 0.5759], ["H", "2a", 0.0819, 0.8606, 0.8948], ["H", "2a", 0.1188, 0.5788, 0.9828], ["H", "2a", 0.1221, 0.9299, 0.4343], ["H", "2a", 0.2792, 0.6804, 0.3532], ["H", "2a", 0.2748, 0.124, 0.2829], ["H", "2a", 0.2878, 0.8358, 0.1346], ["H", "2a", 0.3129, 0.0951, 0.9837], ["H", "2a", 0.3295, 0.4322, 0.2287], ["H", "2a", 0.3501, 0.4174, 0.0513], ["H", "2a", 0.4344, 0.1915, 0.6144], ["H", "2a", 0.4363, 0.3107, 0.4452], ["H", "2a", 0.4387, 0.1344, 0.2621], ["H", "2a", 0.4614, 0.1207, 0.0774], ["O", "2a", 0.0791, 0.7893, 0.1831], ["O", "2a", 0.1425, 0.1518, 0.0962], ["O", "2a", 0.1797, 0.4942, 0.8595], ["Br", "2a", 0.3882, 0.1594, 0.7965]], "relaxed_in": "r²SCAN+rVV10", "starting_structure": "a measured one from the Crystallography Open Database"}, "ground_state": {"method": "r²SCAN+rVV10", "program": "our DFT code", "energy_above_hull_meV_per_atom": 192, "magnetic_order": "none"}, "run_times": {"this_property": ["Our DFT code, r²SCAN+rVV10 single point with Bader charges (68 atoms, 60 k-points): 31 s on 16 vCPUs (AMD EPYC)."]}}